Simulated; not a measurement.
{"formula": "Sc2V4Co3C3", "space_group": "C2/c", "property": "plasma frequency and Fermi velocity", "method": {"name": "r²SCAN", "program": "The DFT code and BoltzTraP2 26.3.1", "known_error": "In our tests on 28 metals, its plasma frequencies missed the measured ones by 13% in the median and were mostly too high, most of all in the magnets Fe and FeSn, at 1.7 and 2.6 times the measured."}, "notes": ["BoltzTraP2 interpolated the bands from 12514 irreducible k-points. The sums over the Fermi surface are at 300 K, without spin–orbit coupling. The plasma frequency is Drude's, unscreened. All electrons are taken to have one mean free path λ, which isn't calculated. Correlations that make electrons heavier are left out.", "These are the figures of the magnetic order that is given, and can change much with that order.", "The remaining notes are on the crystal's structure and ground state.", "r²SCAN puts the magnetic metals Cr, Fe and Co too low in energy beside many of their compounds, so one that has been made can seem unstable, most of all where that element is among its competing phases.", "r²SCAN can give a metal moments that are too large, or that the real one lacks, and can choose the wrong order."], "values": {"plasma_frequency_eV": 1.45, "rms_fermi_velocity_1e5_m_per_s": 1.45, "resistivity_times_mean_free_path_1e-16_ohm_m2": 37.9, "lowest_plasma_frequency_eV": 0.81, "highest_plasma_frequency_eV": 1.72, "resistivity_times_mean_free_path_along_best_axis_1e-16_ohm_m2": 29.0, "resistivity_times_mean_free_path_along_worst_axis_1e-16_ohm_m2": 89.5}, "structure": {"cell": {"a": 8.879, "b": 5.139, "c": 12.896, "beta": 103.83}, "sites": [["Sc", "8f", 0.039, 0.0815, 0.8796], ["V", "8f", 0.1115, 0.4072, 0.0838], ["V", "8f", 0.2261, 0.4208, 0.4165], ["Co", "4e", 0, 0.4173, 0.25], ["Co", "8f", 0.2488, 0.1639, 0.2498], ["C", "4c", 0.25, 0.25, 0], ["C", "8f", 0.0865, 0.2594, 0.4999]], "relaxed_in": "r²SCAN", "starting_structure": "a calculated one from the Open Quantum Materials Database"}, "ground_state": {"method": "r²SCAN", "program": "dft", "energy_above_hull_meV_per_atom": 36, "magnetic_order": "antiferromagnetic"}, "notes_on_the_results": {"notes": ["The plasma frequency is 1.72 eV along b, 1.64 along a and 0.81 normal to the ab plane, with a root mean square of 1.45. On their own k-mesh, these sums have 0.45 states per eV and atom at the Fermi level.", "The resistivity times λ is 29.0 × 10⁻¹⁶ Ω m² along b, 29.9 along a and 89.5 normal to the ab plane, with a harmonic mean of 37.9."]}, "run_times": {"this_property": ["r²SCAN single point with band energies, 61 runs (24 atoms, 300 k-points, spin-polarised): from 1.7 min (bands at 294 k-points) to 9.5 min (bands at 320 k-points) on 16 vCPUs, summing to 6.1 h.", "BoltzTraP2, band interpolation and Boltzmann transport, 4 runs (24 atoms): from 4 s (22 bands, 86 irreducible k-points) to 17 s (24 bands, 1,469 irreducible k-points) on 4 vCPUs (AMD EPYC), summing to 36 s.", "BoltzTraP2, band interpolation and Boltzmann transport, 2 runs (24 atoms, 24 bands): 51 s (4,221 irreducible k-points) and 14 min (12,514 irreducible k-points) on 32 vCPUs.", "Together these used 105 vCPU-hours."]}}